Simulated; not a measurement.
{"formula": "AlP", "space_group": "F-43m", "property": "core-level shift in X-ray photoemission", "of": {"line": "P 2p", "reference": "CoP, in space group 62"}, "method": {"name": "r²SCAN without spin–orbit coupling, with a core electron taken out of one atom in a supercell of 32 atoms, and the valence electrons relaxed (ΔSCF). Our own script subtracts the reference crystal's result", "program": "VASP 6.6.1, with our DFT code and pydefect 0.10.1 for a charged supercell's images", "known_error": "In our tests on 31 lines of mostly covalent crystals with a gap and no oxygen or halogen, it missed the measured shifts by 0.3 eV on average, usually too high, and by about 0.9 in diamond, AlN and ZnS, while in ionic oxides most shifts were about 1 eV too high."}, "notes": ["The hole leaves the supercell charged. The screening part includes a correction of +0.33 eV for its periodic images, with the electrons' permittivity of 7.3 that our DFT code gives in r²SCAN.", "Counted from the valence band's top, as the known error's measurements of such crystals are too, a shift tells as much of that top as of the atom's charge. Counted from the Fermi level, as most spectra are, the line would lie higher by up to that top's real distance from the conduction band. The top is r²SCAN's, whose error differs between kinds of state, so a small shift between two crystals with unlike tops may be the functional's.", "A positive shift is a higher binding energy than the reference's. The initial-state part is from the level's depth in the ground state, and the screening part is positive where the hole is screened less well than in the reference. Satellites, vibrations and surfaces are left out.", "The level's depth is from the crystal's own cell, and the screening part from two runs of the supercell with the same settings, with the hole and without. There the hole's atom is a species of its own, and the others may have softer PAW files.", "The reference was calculated at its measured structure.", "The remaining notes are on the crystal's structure and ground state.", "The gap in r²SCAN is typically 20 to 30% too narrow, by our tests."], "structure": {"cell": {"a": 5.479}, "sites": [["Al", "4a", 0, 0, 0], ["P", "4c", 0.25, 0.25, 0.25]], "relaxed_in": "r²SCAN", "starting_structure": "a measured one from the Crystallography Open Database"}, "values": {"binding_energy_from_the_valence_band_top_eV": 127.2, "binding_energy_shift_eV": -2.3, "initial_state_part_eV": -3.1, "screening_part_eV": 0.8, "counted_from": "the valence band's top", "reference_counted_from": "the Fermi level"}, "ground_state": {"method": "r²SCAN", "program": "our DFT code", "energy_above_hull_meV_per_atom": 0, "magnetic_order": "none"}, "run_times": {"this_property": ["Our DFT code, r²SCAN DFPT permittivity and Born charges with their ground state (2 atoms, 432 k-points, 432-point k-mesh for the density and further k-points of its own for the field's response): 4 s on 4 vCPUs (AMD EPYC).", "pydefect, image-charge correction: 2 s on 4 vCPUs (AMD EPYC).", "Its runs, timed or not, include those on its reference."]}}